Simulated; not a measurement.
{"formula": "YCu2", "space_group": "Imma", "property": "relaxed structure and ground state", "method": {"name": "HSEsol", "program": "dft", "in_general": "The crystal is relaxed with density functional theory in a plane-wave PAW code, using HSEsol, a hybrid of PBEsol with a quarter of exact exchange at short range, with spin. DFT starts from a learned potential's guess (PET-MAD or PET-OMat) where that lies near the starting structure, and from the starting structure too where the guess goes far. A few collinear magnetic orders are tried wherever a moment survives, and the relaxation keeps the starting symmetry unless such an order lowers it. All this is at 0 K, for perfectly ordered crystals, without zero-point energy, spin–orbit coupling, a Hubbard U or long-range dispersion forces. Here r²SCAN relaxes each crystal first and searches its magnetic orders. HSEsol then relaxes it again on a coarser k-mesh, and its energy is corrected to the usual mesh by the change that r²SCAN shows between the two. In HSE06, where we tested it, that leaves an error of about 2 meV per atom in an insulator, and up to 20 in a metal. Where both functionals give a crystal no moments and a gap of over 0.15 eV, and r²SCAN shows that the coarser mesh displaces its structure, that is corrected in the same way.", "caveats": ["HSEsol keeps HSE06's screening length, which HSE06's authors chose partly by its agreement with 13 solids' measured band gaps."]}, "notes": ["HSEsol began from r²SCAN's result, and ran on a coarser k-mesh. Its energy is corrected to the usual mesh by the change that r²SCAN shows between the two, which in a metal leaves it uncertain by 5 to 20 meV per atom."], "values": {"volume_Å3_per_atom": 17.47, "density_g_per_cm3": 6.84, "formation_energy_eV_per_atom": -0.228, "band_gap_eV": 0.0, "magnetic_order": "none"}, "structure": {"cell": {"a": 4.408, "b": 6.724, "c": 7.075}, "sites": [["Y", "4e", 0, 0.25, 0.0462], ["Cu", "8h", 0, 0.0562, 0.6658]], "relaxed_in": "HSEsol", "starting_structure": "a measured one from the Crystallography Open Database", "before_relaxation": {"space_group": "Imma", "cell": {"a": 4.308, "b": 6.891, "c": 7.303}, "sites": [["Y", "4e", 0, 0.25, 0.046], ["Cu", "8h", 0, 0.052, 0.662]]}}, "measured": ["Measured at an unlisted temperature: a = 4.308 Å, b = 6.891 Å and c = 7.303 Å (Kejriwal and Ryba, Acta Crystallographica 16, 853, 1963; COD 2310298). The relaxed volume is 3.3% smaller. In the measured cell, the relaxed fractional coordinates put every atom within 0.04 Å of its measured place."], "notes_on_the_results": {"notes": ["Relaxed YCu₂: space group Imma, 6 atoms in the primitive cell, 17.47 Å³ per atom, 6.84 g/cm³", "Neighbours: Y has 12 Cu at 2.90 to 3.13 Å and 4 Y (2 at 3.42 and 2 at 3.63 Å). Cu has 4 Cu (1 at 2.46, 2 at 2.51 and 1 at 2.61 Å) and 6 Y at 2.90 to 3.13 Å.", "Formation energy: −0.228 eV per atom, from hcp Y (space group P6_3/mmc, ferromagnetic in the lowest state that our search found in HSEsol, unlike the real metal) and fcc Cu (space group Fm-3m).", "Magnetism: no moments. No lower state with moments came from a search in r²SCAN.", "r²SCAN had relaxed the crystal to 17.65 Å³ per atom.", "Band gap (HSEsol): none, so it is a metal."]}, "run_times": {"this_calculation": ["r²SCAN single point, 12 runs: from 4 s (6 atoms, 144 k-points) to 84 s (12 atoms, 160 k-points, spin-polarised, light settings) on 4 vCPUs, summing to 5.9 min.", "r²SCAN single point, 2 runs (12 atoms, 180 k-points, spin-polarised, light settings): 21 to 22 s each on 16 vCPUs (Intel Xeon).", "r²SCAN relaxation (6 atoms, 360 k-points, 7 steps): 85 s on 4 vCPUs (Intel Xeon).", "r²SCAN relaxation (6 atoms, 864 k-points, 6 steps): 63 s on 16 vCPUs (Intel Xeon).", "HSEsol relaxation (6 atoms, 144 k-points, 11 steps): 13 min on 16 vCPUs (Intel Xeon).", "Together these used 4.4 vCPU-hours."]}}